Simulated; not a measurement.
{"material": "amorphous SiO₂/largely crystalline HfO₂ with an oxide layer of 50% Dy and 50% Hg", "family": "dipole layers between amorphous silica and largely crystalline hafnia", "design": {"dopant": "Hg", "codopant": "Dy", "share": 50}, "added_cations_1e14_per_cm2": {"Dy": 3.63, "Hg": 3.63}, "method": "Learned potentials made this structure. NEP89 quenched the two films, and PET-MAD relaxed them, and then, with every mass set to 25 u, melted the middle of the stack at 5000 K, held it at 3200 K for 4.5 ps, cooled it to 1400 K in 9 ps and then to 100 K, and relaxed it. r²SCAN in our DFT code at 500 eV (PAW, Γ point, dipole correction) then relaxed it for up to 12 steps, towards 0.12 eV/Å. Atoms tagged 0 stayed where the potentials put them, and those tagged 2 moved as one body. The undoped stacks' and crystalline oxides' values were calculated beforehand in our DFT code, with the same PAW files. A threshold shift is the vacuum step of a blank, which is the same stack with a layer of HfO₂, less this stack's. The learned potential is poor for open 4f shells, so it melted Y in place of Dy, and only the DFT relaxation tells the two apart. There Dy is trivalent, with its 4f electrons held in the core, so their levels are left out of the gap.", "check_against_measurements": "This method missed its check: for six elements, differences between mean shifts were 0.32 V off, where 0.25 was allowed and predicting no change gives 0.44. That supports a large change's direction, and not its size. The other quantities are unchecked. Measured with Dy alone, in other stacks: about −0.25 V from a 1 nm cap, of which an unknown share reached the interface (Van Elshocht et al., Journal of Vacuum Science and Technology B 27, 209, 2009). No measured shift was compared for Hg.", "limits": "There is no silicon channel, gate metal or fixed charge, and the layer was put at the interface by hand. The potentials have no explicit long-range electrostatics. PET-MAD's energies favour large dipoles more than r²SCAN's do, so it probably exaggerates differences between layers. The slab's free faces can set its gap. The melt's height is fixed by an assumed volume for each oxide, which the added thickness mostly repeats.", "note": "This is one small glass. Its step scatters from glass to glass by 0.6 to 1.2 V, depending on the layer, so only the mean of many is a prediction. A state's shares are as our DFT code divides it among the atoms, and another division would give other shares.", "caution": "Some of these results are doubtful; see the notes after them.", "zero_of_the_shifts": "The blank only adds HfO₂ to HfO₂, which should shift nothing, yet its vacuum step lies 0.26 ± 0.05 V from that of the stack with no layer, for an unknown cause. So the zero of these shifts is unsure by about that much, and those from the blank were mostly more negative than the measured ones.", "left_out_of_the_mean_because": "the gap was under 0.2 eV", "r2SCAN": {"vacuum_step_hafnia_less_silica_eV": -0.77, "slab_gap_eV": 0.037, "highest_filled_state_shares": {"O": 0.65, "Si": 0.01, "Hf": 0.01, "Dy": 0.01, "Hg": 0.32}, "lowest_empty_state_shares": {"O": 0.53, "Si": 0.01, "Hf": 0.01, "Dy": 0.01, "Hg": 0.44}, "threshold_shift_V": 0.036, "largest_force_left_eV_per_angstrom": 0.746, "dopants": {"Dy": {"effective_coordination_number": 4.93, "oxygen_bond_angstrom": 2.257, "share_of_its_oxygens_on_Si": 0.35, "share_of_its_oxygens_on_Hf": 0.59}, "Hg": {"effective_coordination_number": 3.36, "oxygen_bond_angstrom": 2.283, "share_of_its_oxygens_on_Si": 0.57, "share_of_its_oxygens_on_Hf": 0.36}}, "Si_O_Si_bridges": 45, "oxygens_on_one_Si": 7, "O_O_bonds": 0}, "structure_from_the_learned_potentials": {"cell_angstrom": [10.5, 10.5, 29.0], "elements": "O O Si O O O O O O O Si O O O Si Si O O Si Si O O Si Si O O Si O Si Si O Si Si Si Si Si O Si Si O Si O Si O O O O O Si O O O O O O Si O O O O O O O Si O O Si O O O O O O Hf Hf Hf O O O Hf O O O O O Hf O O O Hf Hf Hf O O O Hf O O O O O Hf O O O O O O O Hf O O O O Hf O Hf O O Hf Hf O O O Hf O O O O O Hf O Hf Hf Hf Hf O Hf O O O Hf O Hf Dy Dy Hg Dy Hg O O O O Dy Hg O O O O O Hg O", "tags": "101000101101001011110110100000111000111111111010111100001000001000010111221122212111221111121222212112122121221211111212211122222221111211122221111111111111111111", "positions_angstrom": [[8.473, 8.918, 9.932], [10.096, 2.97, 6.022], [1.1, 9.702, 11.194], [10.276, 7.886, 8.145], [8.275, 9.634, 7.502], [0.673, 5.413, 7.264], [8.48, 4.773, 10.338], [6.567, 9.819, 5.357], [1.121, 6.427, 9.709], [0.779, 0.603, 11.947], [7.968, 6.648, 6.371], [7.118, 3.523, 13.547], [10.433, 0.871, 7.567], [6.603, 4.826, 8.363], [6.4, 7.205, 11.857], [10.237, 1.318, 6.012], [4.574, 3.798, 13.114], [9.77, 1.997, 13.668], [8.781, 9.31, 15.621], [1.962, 5.308, 10.599], [8.426, 7.992, 5.515], [2.342, 2.57, 13.779], [6.073, 4.301, 12.649], [3.906, 7.888, 7.921], [3.114, 6.551, 11.063], [9.047, 0.356, 5.388], [1.273, 0.52, 8.398], [5.052, 3.951, 6.541], [8.095, 9.594, 5.889], [8.754, 8.41, 8.454], [6.105, 4.093, 11.002], [3.679, 8.047, 10.949], [3.099, 2.794, 9.608], [2.573, 0.771, 5.858], [4.541, 2.48, 6.992], [5.128, 10.182, 6.022], [2.564, 9.098, 11.554], [9.817, 1.343, 12.184], [8.814, 9.058, 11.518], [7.736, 8.077, 12.235], [6.932, 5.046, 9.953], [5.062, 8.151, 11.826], [3.113, 3.282, 12.581], [2.885, 4.394, 9.565], [3.324, 2.436, 11.189], [2.347, 10.496, 7.293], [7.339, 9.363, 14.898], [4.578, 6.407, 7.772], [9.715, 3.742, 10.085], [0.598, 4.284, 10.663], [6.581, 6.584, 10.362], [9.476, 2.333, 10.904], [7.896, 7.128, 7.94], [5.435, 1.147, 6.704], [3.135, 2.264, 6.196], [9.962, 4.317, 6.984], [8.71, 0.101, 12.037], [4.354, 2.448, 8.599], [2.32, 7.533, 7.682], [6.473, 6.124, 6.014], [8.878, 5.3, 6.261], [1.109, 0.936, 5.177], [4.048, 8.481, 9.42], [0.96, 6.769, 8.158], [9.624, 3.639, 8.431], [4.681, 8.892, 6.907], [5.628, 5.337, 7.165], [1.853, 1.897, 9.061], [3.78, 10.468, 5.098], [10.405, 8.665, 11.632], [2.318, 4.706, 12.239], [1.028, 9.964, 9.582], [5.736, 5.652, 21.891], [6.991, 2.15, 23.473], [8.614, 3.882, 18.332], [5.989, 2.192, 19.723], [8.46, 5.654, 22.078], [5.737, 2.151, 21.89], [5.699, 0.401, 23.847], [3.274, 7.339, 18.656], [5.698, 7.407, 23.847], [7.336, 2.163, 18.091], [9.147, 3.595, 16.293], [9.853, 5.718, 18.224], [0.444, 3.903, 23.839], [9.576, 7.402, 22.366], [1.833, 0.296, 19.901], [9.8, 7.352, 20.224], [4.555, 5.679, 18.276], [3.281, 0.464, 18.436], [8.555, 0.45, 18.51], [6.994, 9.149, 23.473], [4.547, 0.354, 20.178], [3.212, 2.153, 22.087], [5.74, 9.147, 21.889], [9.574, 3.902, 22.365], [0.445, 0.402, 23.84], [9.703, 9.148, 18.402], [8.461, 9.151, 22.079], [7.121, 3.886, 19.922], [7.105, 9.348, 18.0], [4.324, 7.405, 22.377], [4.546, 9.065, 18.201], [8.141, 7.4, 23.896], [2.886, 3.902, 23.899], [4.549, 7.424, 20.251], [5.698, 3.905, 23.848], [1.843, 3.894, 19.928], [8.139, 3.902, 23.891], [1.736, 9.151, 23.472], [7.367, 5.619, 18.134], [0.444, 7.402, 23.84], [4.583, 3.912, 20.197], [9.822, 3.934, 20.162], [5.989, 5.602, 19.702], [7.058, 7.453, 19.89], [0.727, 2.114, 19.762], [0.487, 5.646, 21.883], [0.581, 5.194, 14.498], [1.738, 5.65, 23.471], [6.993, 5.652, 23.472], [1.849, 7.412, 20.089], [2.843, 3.817, 16.337], [8.67, 7.779, 16.416], [9.575, 0.403, 22.367], [3.209, 9.155, 22.087], [2.885, 0.403, 23.902], [3.21, 5.654, 22.085], [0.484, 2.15, 21.885], [8.141, 0.401, 23.894], [4.325, 0.403, 22.378], [7.092, 0.425, 19.998], [8.538, 7.348, 18.489], [0.66, 9.116, 19.761], [5.93, 9.198, 19.733], [4.326, 3.905, 22.376], [2.067, 5.723, 18.206], [3.222, 3.939, 18.403], [9.85, 2.092, 18.352], [0.486, 9.148, 21.885], [8.457, 2.152, 22.078], [1.738, 2.152, 23.471], [2.884, 7.402, 23.9], [0.683, 5.635, 19.747], [1.799, 9.266, 15.791], [5.699, 9.85, 16.211], [6.098, 0.626, 10.254], [0.835, 3.271, 15.26], [9.823, 6.386, 15.44], [10.26, 9.169, 14.966], [1.953, 8.943, 18.005], [6.19, 5.948, 12.873], [3.421, 0.128, 16.381], [7.963, 2.213, 15.067], [2.657, 6.243, 13.779], [3.019, 7.728, 15.101], [8.794, 0.28, 16.409], [4.555, 2.143, 18.292], [2.045, 2.096, 18.172], [9.83, 0.391, 20.26], [4.328, 2.564, 15.648], [5.946, 1.346, 15.456]]}, "structure_after_r2SCAN": {"cell_angstrom": [10.5, 10.5, 29.0], "elements": "O O Si O O O O O O O Si O O O Si Si O O Si Si O O Si Si O O Si O Si Si O Si Si Si Si Si O Si Si O Si O Si O O O O O Si O O O O O O Si O O O O O O O Si O O Si O O O O O O Hf Hf Hf O O O Hf O O O O O Hf O O O Hf Hf Hf O O O Hf O O O O O Hf O O O O O O O Hf O O O O Hf O Hf O O Hf Hf O O O Hf O O O O O Hf O Hf Hf Hf Hf O Hf O O O Hf O Hf Dy Dy Hg Dy Hg O O O O Dy Hg O O O O O Hg O", "tags": "101000101101001011110110100000111000111111111010111100001000001000010111221122212111221111121222212112122121221211111212211122222221111211122221111111111111111111", "positions_angstrom": [[8.419, 8.888, 9.924], [10.096, 2.97, 6.022], [1.115, 9.618, 11.123], [10.276, 7.886, 8.145], [8.275, 9.634, 7.502], [0.673, 5.413, 7.264], [8.359, 4.643, 10.397], [6.567, 9.819, 5.357], [1.09, 6.44, 9.72], [0.757, 0.507, 11.902], [7.968, 6.648, 6.371], [6.948, 3.206, 13.06], [10.433, 0.871, 7.567], [6.603, 4.826, 8.363], [6.41, 7.162, 11.859], [10.237, 1.318, 6.012], [4.431, 3.84, 13.072], [9.678, 1.901, 13.542], [8.478, 9.232, 14.941], [1.92, 5.302, 10.587], [8.426, 7.992, 5.515], [2.191, 2.441, 13.562], [5.901, 4.282, 12.498], [3.906, 7.888, 7.921], [3.14, 6.5, 11.008], [9.047, 0.356, 5.388], [1.273, 0.52, 8.398], [5.052, 3.951, 6.541], [8.095, 9.594, 5.889], [8.754, 8.41, 8.454], [5.849, 4.159, 10.851], [3.689, 7.984, 10.943], [3.079, 2.794, 9.551], [2.573, 0.771, 5.858], [4.541, 2.48, 6.992], [5.128, 10.182, 6.022], [2.569, 9.041, 11.593], [9.797, 1.252, 12.071], [8.844, 8.946, 11.474], [7.822, 7.916, 12.205], [6.878, 5.062, 9.918], [5.06, 8.095, 11.882], [2.98, 3.285, 12.455], [2.795, 4.373, 9.516], [3.378, 2.41, 11.121], [2.347, 10.496, 7.293], [7.018, 9.334, 14.238], [4.578, 6.407, 7.772], [9.666, 3.715, 10.064], [0.505, 4.302, 10.65], [6.561, 6.59, 10.35], [9.452, 2.248, 10.811], [7.896, 7.128, 7.94], [5.435, 1.147, 6.704], [3.135, 2.264, 6.196], [9.962, 4.317, 6.984], [8.675, 0.019, 11.927], [4.354, 2.448, 8.599], [2.32, 7.533, 7.682], [6.473, 6.124, 6.014], [8.878, 5.3, 6.261], [1.109, 0.936, 5.177], [4.069, 8.475, 9.436], [0.96, 6.769, 8.158], [9.624, 3.639, 8.431], [4.681, 8.892, 6.907], [5.628, 5.337, 7.165], [1.821, 1.887, 9.082], [3.78, 10.468, 5.098], [10.431, 8.57, 11.527], [2.244, 4.69, 12.161], [1.073, 9.908, 9.537], [5.321, 5.695, 21.074], [6.576, 2.193, 22.655], [8.214, 3.979, 17.608], [5.615, 2.212, 18.919], [8.044, 5.697, 21.26], [5.322, 2.193, 21.073], [5.284, 0.444, 23.03], [2.913, 7.379, 17.679], [5.282, 7.45, 23.029], [6.978, 2.194, 17.216], [8.765, 3.734, 15.631], [9.459, 5.77, 17.467], [0.029, 3.945, 23.021], [9.16, 7.445, 21.548], [1.438, 0.414, 19.107], [9.423, 7.402, 19.429], [4.181, 5.714, 17.47], [2.868, 0.474, 17.663], [8.193, 0.448, 17.759], [6.578, 9.192, 22.655], [4.146, 0.453, 19.353], [2.796, 2.196, 21.269], [5.324, 9.19, 21.072], [9.158, 3.945, 21.547], [0.03, 0.444, 23.022], [9.315, 9.163, 17.631], [8.046, 9.194, 21.261], [6.71, 3.906, 19.126], [6.717, 9.24, 17.231], [3.908, 7.448, 21.559], [4.129, 9.187, 17.459], [7.725, 7.443, 23.078], [2.47, 3.945, 23.081], [4.155, 7.461, 19.372], [5.282, 3.947, 23.03], [1.446, 3.941, 19.154], [7.723, 3.945, 23.074], [1.321, 9.194, 22.655], [6.964, 5.684, 17.386], [0.028, 7.445, 23.022], [4.19, 3.934, 19.378], [9.428, 3.946, 19.341], [5.588, 5.674, 18.931], [6.672, 7.487, 19.179], [0.317, 2.184, 18.952], [0.072, 5.689, 21.065], [0.466, 4.996, 14.279], [1.322, 5.693, 22.654], [6.577, 5.695, 22.655], [1.458, 7.481, 19.132], [2.75, 3.933, 15.616], [8.301, 7.69, 15.648], [9.159, 0.446, 21.549], [2.794, 9.198, 21.269], [2.47, 0.446, 23.084], [2.794, 5.697, 21.268], [0.069, 2.193, 21.067], [7.725, 0.444, 23.076], [3.91, 0.446, 21.56], [6.688, 0.455, 19.167], [8.122, 7.414, 17.758], [0.276, 9.179, 18.976], [5.518, 9.205, 18.961], [3.91, 3.947, 21.558], [1.674, 5.72, 17.352], [2.876, 4.016, 17.709], [9.502, 2.091, 17.477], [0.071, 9.19, 21.067], [8.042, 2.194, 21.261], [1.323, 2.194, 22.653], [2.468, 7.445, 23.082], [0.312, 5.716, 18.947], [1.55, 9.235, 15.05], [5.229, 9.546, 15.44], [6.352, 1.527, 11.44], [0.531, 3.025, 15.111], [9.557, 6.268, 14.868], [9.972, 9.116, 14.322], [1.524, 9.167, 17.209], [6.222, 5.864, 12.85], [3.052, 0.172, 15.571], [7.664, 2.056, 14.794], [2.489, 5.88, 14.32], [3.042, 7.68, 15.395], [8.498, 0.199, 15.713], [4.18, 2.197, 17.45], [1.624, 2.209, 17.238], [9.434, 0.452, 19.441], [4.07, 2.374, 15.118], [5.596, 1.062, 14.814]]}, "notes_on_the_results": {"known_limit": "Where our DFT code holds a lanthanide's 4f shell in the core, it uses pslibrary's PAW files with an added f projector. That projector was set by agreement with VASP, so a repeat in VASP isn't wholly independent. "}, "run_times": ["melt and quench of 2 cells with the learned potential PET-MAD, 64 runs (162 atoms): 2,277 to 5,205 s each on 4 vCPUs (AMD EPYC, Intel Xeon).", "r²SCAN relaxation in our DFT code, 122 runs (162 atoms): 187 to 1,549 s each on 16 vCPUs (AMD EPYC, Intel Xeon).", "HSE06 single point in our DFT code, 3 runs (162 atoms): 560 to 1,473 s each on 16 vCPUs (AMD EPYC, Intel Xeon)."]}